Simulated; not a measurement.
{"formula": "Ni3Al", "space_group": "Pm-3m", "property": "relaxed structure and ground state", "method": {"name": "PBE+D3", "program": "dft", "in_general": "The crystal is relaxed with density functional theory in a plane-wave PAW code, using PBE+D3, with spin. That is PBE, a GGA functional, with the D3(BJ) correction for dispersion forces. DFT starts from a learned potential's guess (PET-MAD or PET-OMat) where that lies near the starting structure, and from the starting structure too where the guess goes far. A few collinear magnetic orders are tried wherever a moment survives, and the relaxation keeps the starting symmetry unless such an order lowers it. All this is at 0 K, for perfectly ordered crystals, without zero-point energy, spin–orbit coupling or a Hubbard U."}, "caution": "Some of these results are doubtful; see the notes after them.", "structure": {"cell": {"a": 3.524}, "sites": [["Ni", "3c", 0, 0.5, 0.5], ["Al", "1a", 0, 0, 0]], "relaxed_in": "PBE+D3", "starting_structure": "a calculated one from the Materials Project", "before_relaxation": {"space_group": "Pm-3m", "cell": {"a": 3.523}, "sites": [["Ni", "3c", 0, 0.5, 0.5], ["Al", "1a", 0, 0, 0]]}}, "values": {"volume_Å3_per_atom": 10.94, "density_g_per_cm3": 7.71, "formation_energy_eV_per_atom": -0.456, "band_gap_eV": 0.0, "magnetic_order": "ferromagnetic", "net_spin_moment_μB_per_formula_unit": 0.73, "largest_atomic_spin_moment_μB": 0.27}, "notes_on_the_results": {"notes": ["Relaxed Ni₃Al: space group Pm-3m, 4 atoms in the primitive cell, 10.94 Å³ per atom, 7.71 g/cm³", "Neighbours: Ni has 8 Ni at 2.49 Å and 4 Al at 2.49 Å [cuboctahedron]. Al has 12 Ni at 2.49 Å [cuboctahedron]. The shortest Al–Al distance is 3.52 Å.", "Formation energy: −0.456 eV per atom, from ferromagnetic fcc Ni (space group Fm-3m) and fcc Al (space group Fm-3m).", "Magnetism: ferromagnetic, with a net moment of 0.73 μB per formula unit (μ₀M = 0.194 T). The moments within atomic spheres, whose radii are about 0.4 of each atom's shortest bond and so grow with it, are Ni 0.27 μB. DFT often gives a metal weak moments that the real one lacks, so these may not be real.", "This is the lowest state found from seven collinear starts. On the structure relaxed from parallel spins, rougher runs with fewer k-points give the states these energies in meV per Ni: parallel, 0; no moments, +6.8. With each relaxed and with the full k-points, the best other state lies 6.3 meV per Ni higher.", "Band gap (PBE+D3): none, so it is a metal. The density of states at the Fermi level, averaged over about 0.1 eV, is 0.80 per eV per atom. Its spin polarisation is 59%, in favour of the minority spin."]}, "run_times": {"this_calculation": ["PBE+D3 single point, 9 runs: from 1 s (4 atoms, 256 k-points, spin-polarised) to 21 s (8 atoms, 432 k-points, spin-polarised, light settings) on 4 vCPUs, summing to 66 s.", "PBE+D3 relaxation, 3 runs (4 atoms, 4 steps): from 12 s (864 k-points, spin-polarised) to 22 s (5,324 k-points, spin-polarised) on 4 vCPUs, summing to 55 s.", "PBE+D3 single point with band energies (4 atoms, 5,324 k-points, bands at 176 k-points, spin-polarised): 11 s on 4 vCPUs (AMD EPYC).", "s-dftd3, D3 dispersion energies at several volumes (4 atoms): 1 s on 4 vCPUs (AMD EPYC).", "Together these used 8.9 vCPU-minutes."]}}